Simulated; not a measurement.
{"subject": "A step of wet etching: the Si–Cl bond of Si(SiH₃)₃–Cl, attacked in water by OH⁻, with 2 further water molecules", "context": "The cluster is a free molecule that stands for one site of silicon after a halogen's etch, with no lattice to hold it. The etchant is met in TMAH, KOH and ammonia baths. Clusters and etchants are crossed systematically, so this needn't be a workable etch, and one step's rate isn't a film's etch rate.", "cluster_smiles": "[SiH3][Si:1]([SiH3])([SiH3])[Cl:2]", "etchant_smiles": "[OH-:3]", "numbered_atoms": "1 is the centre, 2 leaves it, and 3 or an atom like it attacks. Protons on N, O, S and halogens are free to move, so the names are of the starting forms.", "total_charge": -1, "method": {"search": "A learned potential (OrbMol-v2), with a correction for the solvent that we fitted to DFT, searched at random for the complexes, intermediates and saddles, with protons passing directly or by way of the other molecules. It kept only paths on which the named etchant breaks the named bond, though a water may bind the centre too, and which leave the cluster's other bonds whole. So an attack by another of the molecules, on another bond or on a capping group may be faster. Most of that search ran on a quicker network that we taught to copy the potential, which then refined the lowest. All structures are closed shells, so no path by way of radicals, or of the solid's own electrons and holes, was searched.", "structures_and_vibrations": "B3LYP-D4 in PySCF, in a C-PCM continuum of water with SMD's radii (but at least 2 Å for metals), then converged the lowest candidates, followed each saddle downhill to both its ends by relaxations in short steps, and gave the vibrations, by differences of its forces. Its basis is def2-SVP on H to F, and def2-TZVP on heavier atoms without the main groups' f functions, with diffuse functions on N, chalcogens and halogens. Every structure, vibration and energy here is from DFT or beyond. ", "energies": "Final energies are single points by PySCF, in the def2-TZVPD basis with density fitting, in SMD's continuum of water at 25 °C, with SMD18's radii for Br and I and at least 2 Å for each metal. Elements past Kr have def2's scalar-relativistic core potentials, and there is no other relativity, no spin–orbit coupling and no counterpoise correction. The second continuum is C-PCM, with 1.2 times the van der Waals radii (1.32 Å for H, and at least 2.4 Å for metals) and no surface tensions. The values in a vacuum are on the same structures. There most ions with two or more negative charges don't bind their last electrons, which only the basis holds in. CCSD(T) is a composite estimate of its basis limit in a vacuum, with ωB97M-V's solvation energy added: Hartree–Fock in quadruple zeta, MP2's correlation extrapolated from triple and quadruple zeta (both by PySCF), and Psi4's DLPNO-CCSD(T) less its local MP2 in triple zeta, with its normal cut-offs, but for a tight one on pairs and looser ones on triples. The bases are jun-cc-pV(n+d)Z for H, B to F and Al to Cl, cc-pwCVnZ for the d block, and aug-cc-pwCVnZ less its highest diffuse shell for the heavier p block, with core potentials from Cu on. The d block's outer cores and the heavier p block's d shells are correlated, and other cores are frozen. On 14 small reactions of ours, the local approximation was 0.014 eV (0.6% of their mean size) from canonical CCSD(T) on average, and at most 0.04 eV (3%), and bound every complex a little too weakly.", "charges_and_bond_orders": "Charges, Wiberg's bond orders (both in intrinsic atomic orbitals) and frontier levels are ωB97M-V's in SMD. Atoms are numbered by their lines in that point's own structure, and angles are in degrees.", "free_energies": "A free energy adds to each method's energy the zero-point and thermal terms of a rigid rotor and harmonic oscillator, with Grimme's free-rotor entropy for soft modes, at 1 mol/L. Each state is the lowest arrangement that was found for it, with no symmetry number or entropy of conformers, so values are for one bond. Changes of conformer and of hydrogen bonds, the moves of protons away from an intermediate's centre or within the reactants' and products' complexes, and a metal's uptake of water are all taken to be fast.", "barriers_and_rates": "The barrier is the largest rise in free energy along the path, from the separate reactants, their complex, or any intermediate that is reached before that rise's top. B3LYP-D4, with estimated thermal terms, judges which minima off the path are so reached. But where such a minimum seemed deep enough to raise the barrier, and its way in lay within about 30 kJ/mol of that top, ωB97M-V at 25 °C settles it for all methods. Every method's barrier is along the path that is lowest by ωB97M-V, which needn't be its own lowest. Rates are Eyring's, with no tunnelling or recrossing. The continuum is that of pure water at 25 °C at every temperature, which is a rough stand-in for a hot or concentrated bath, and its own entropy is counted in the energy. Bringing molecules together costs a gas's entropy here, so a barrier from the separate reactants probably grows too fast with temperature, by roughly 15 kJ/mol in 100 K, and these rates give no reliable activation energy."}, "known_errors": "These calculations missed their check against measurements, in every method. On 31 measured rates of molecules in water, ωB97M-V's barriers are 13 kJ/mol (17%) off on average, which is over a hundredfold in rate. It orders 49 of 53 clearly different pairs of molecules' rates rightly, but its differences are about as far off as the measured ones are large. Against 19 etch rates of Si, Ge and their compounds, each taken as one site's barrier, it's 27 kJ/mol (30%) off, and orders only 16 of 21 clear pairs rightly, so it doesn't predict selectivities. Its 22 activation energies are 30 kJ/mol (51%) too low on average. No molecule tested an oxidation, fluoride's attack on Si, or any bond of Si or Ge but Si–O, and nothing tested HfO₂, ZrO₂, a low-k film or any III–V compound but AlN. Water's own path also runs in such a bath, so a barrier above water's doesn't mean that this etchant slows the step. In our own tests, three new searches in place of the one, with an earlier and less thorough way of following them up, moved 102 barriers by 4 kJ/mol (6%) on average, 13 of them by over 10, and by at most 26. Converging and vibrating the structures again in a triple-zeta basis on every atom moved 21 smaller cases' barriers by 1.2 kJ/mol (1.4%) on average, and by at most 4. The forces leave out the grid's response. Adding it, on a finer grid, moved 34 structures' free energies by 0.3 kJ/mol on average (0.4% of a typical barrier), and by at most 3.", "separate_reactants": {"about": "The zero of every level is the cluster alone at 1 mol/L, and the etchant together with its waters at 1 mol/L, each in the continuum.", "cluster": {"centre": "Si2", "centre's_charge": 0.22, "centre's_neighbours": [{"atoms": "Si2–Cl5", "group": "Cl, which leaves", "length_ang": 2.128, "bond_order": 0.82, "charge": -0.38, "hydrogen_bonds_accepted": 0}, {"atoms": "Si2–Si1", "group": "SiH₃", "length_ang": 2.348, "bond_order": 0.97, "charge": 0.42, "angle_from_the_leaving_atom": 107}, {"atoms": "Si2–Si3", "group": "SiH₃", "length_ang": 2.348, "bond_order": 0.97, "charge": 0.41, "angle_from_the_leaving_atom": 106}, {"atoms": "Si2–Si4", "group": "SiH₃", "length_ang": 2.348, "bond_order": 0.97, "charge": 0.42, "angle_from_the_leaving_atom": 107}], "highest_filled_eV": -9.617, "lowest_empty_eV": 0.582}, "etchant_with_its_waters": {"molecules": "OH⁻ + 2 H₂O", "highest_filled_eV": -9.597}}, "mechanism": "direct: no adduct of the new group was found to lie on the path", "lowest_path_found": [{"point": "the reactants' complex", "molecules": "Si₄H₉Cl + OH⁻ + 2 H₂O", "free_energy_at_25_C_kJ_per_mol": {"ωB97M-V": 29.9, "PBE0-D3(BJ)": 34.8, "r²SCAN-D4": 30.6, "LC-ωPBE-D3(BJ)": 33.2, "CCSD(T)": 34.6, "ωB97M-V in C-PCM": 33.9}, "energy_without_thermal_terms_by_ωB97M-V_kJ_per_mol": -24.7, "centre": "Si2", "centre's_charge": 0.22, "centre's_neighbours": [{"atoms": "Si2–Cl5", "group": "Cl, which leaves", "length_ang": 2.149, "bond_order": 0.79, "charge": -0.4, "hydrogen_bonds_accepted": 0}, {"atoms": "Si2–Si1", "group": "SiH₃", "length_ang": 2.348, "bond_order": 0.97, "charge": 0.42, "angle_from_the_leaving_atom": 103}, {"atoms": "Si2–Si3", "group": "SiH₃", "length_ang": 2.353, "bond_order": 0.97, "charge": 0.41, "angle_from_the_leaving_atom": 104}, {"atoms": "Si2–Si4", "group": "SiH₃", "length_ang": 2.347, "bond_order": 0.97, "charge": 0.42, "angle_from_the_leaving_atom": 102}]}, {"point": "held point 1", "what": "No lower saddle was found for this part, in which Si2–O7 forms, Si2–Cl5 breaks and H19 moves from O7 to O6. In its place this is the structure relaxed with Si2–O7 held apart, from which DFT falls to the bonded side when it's let go.", "force_left_on_that_bond_eV_per_ang": 0.1, "free_energy_at_25_C_kJ_per_mol": {"ωB97M-V": 32.7, "PBE0-D3(BJ)": 38.0, "r²SCAN-D4": 33.7, "LC-ωPBE-D3(BJ)": 36.9, "CCSD(T)": 37.3, "ωB97M-V in C-PCM": 33.5}, "energy_without_thermal_terms_by_ωB97M-V_kJ_per_mol": -22.0, "centre": "Si2", "centre's_charge": 0.23, "centre's_neighbours": [{"atoms": "Si2–Cl5", "group": "Cl, which leaves", "length_ang": 2.147, "bond_order": 0.79, "charge": -0.4, "hydrogen_bonds_accepted": 0}, {"atoms": "Si2–Si1", "group": "SiH₃", "length_ang": 2.346, "bond_order": 0.97, "charge": 0.41, "angle_from_the_leaving_atom": 103}, {"atoms": "Si2–Si3", "group": "SiH₃", "length_ang": 2.346, "bond_order": 0.97, "charge": 0.41, "angle_from_the_leaving_atom": 103}, {"atoms": "Si2–Si4", "group": "SiH₃", "length_ang": 2.353, "bond_order": 0.97, "charge": 0.42, "angle_from_the_leaving_atom": 106}, {"atoms": "Si2–O7", "group": "OH₂", "length_ang": 3.367, "bond_order": 0, "charge": -0.87, "hydrogen_bonds_accepted": 0, "angle_from_the_leaving_atom": 171}]}, {"point": "the products' complex", "molecules": "Si₄H₁₀O + Cl⁻ + 2 H₂O", "free_energy_at_25_C_kJ_per_mol": {"ωB97M-V": -84.3, "PBE0-D3(BJ)": -79.6, "r²SCAN-D4": -84.2, "LC-ωPBE-D3(BJ)": -77.3, "CCSD(T)": -84.2, "ωB97M-V in C-PCM": -104.4}, "energy_without_thermal_terms_by_ωB97M-V_kJ_per_mol": -147.8, "centre": "Si2", "centre's_charge": 0.49, "centre's_neighbours": [{"atoms": "Si2–Cl5", "group": "Cl, which leaves", "length_ang": 3.945, "bond_order": 0, "charge": -0.8, "hydrogen_bonds_accepted": 2}, {"atoms": "Si2–Si1", "group": "SiH₃", "length_ang": 2.353, "bond_order": 0.96, "charge": 0.37}, {"atoms": "Si2–Si3", "group": "SiH₃", "length_ang": 2.348, "bond_order": 0.97, "charge": 0.38}, {"atoms": "Si2–Si4", "group": "SiH₃", "length_ang": 2.355, "bond_order": 0.95, "charge": 0.35}, {"atoms": "Si2–O6", "group": "OH", "length_ang": 1.678, "bond_order": 0.74, "charge": -0.89, "hydrogen_bonds_accepted": 1}]}], "barrier": {"at_25_C_kJ_per_mol": {"ωB97M-V": 32.7, "PBE0-D3(BJ)": 38.0, "r²SCAN-D4": 33.7, "LC-ωPBE-D3(BJ)": 36.9, "CCSD(T)": 37.3, "ωB97M-V in C-PCM": 33.9}, "range_over_the_methods_kJ_per_mol": 5.3, "that_range_as_percent_of_ωB97M-V's_barrier": 16, "by_ωB97M-V_it_runs": "from the separate reactants to held point 1", "its_parts_by_ωB97M-V_kJ_per_mol": {"energy_in_a_vacuum": -81.3, "the_continuum": 59.3, "zero_point_energy": 5.5, "thermal_enthalpy": 0.9, "minus_T_times_entropy": 48.4}, "the_same_rise_by_the_structures'_B3LYP-D4_kJ_per_mol": 36.3}, "rates": [{"celsius": 25, "barrier_by_ωB97M-V_kJ_per_mol": 32.7, "log10_of_the_rate_per_second_with_1_mol_per_L_of_etchant": {"ωB97M-V": 7.1, "PBE0-D3(BJ)": 6.1, "r²SCAN-D4": 6.9, "LC-ωPBE-D3(BJ)": 6.3, "CCSD(T)": 6.3, "ωB97M-V in C-PCM": 6.9}, "log10_of_the_dilute_rate_constant_from_the_separate_reactants_by_ωB97M-V_L_per_mol_s": 7.1}, {"celsius": 80, "barrier_by_ωB97M-V_kJ_per_mol": 41.9, "log10_of_the_rate_per_second_with_1_mol_per_L_of_etchant": {"ωB97M-V": 6.7, "PBE0-D3(BJ)": 5.9, "r²SCAN-D4": 6.5, "LC-ωPBE-D3(BJ)": 6.1, "CCSD(T)": 6.0, "ωB97M-V in C-PCM": 6.6}}], "net_reaction": {"about": "That bond's reaction with the neutral reagent, between separate molecules in the continuum with no explicit water, each at 1 mol/L but for water, which is pure. Against eight measured equilibria, ωB97M-V's net reactions are 28 kJ/mol (109%) too favourable for the four in which HF replaces a borate's OH, and 6 (47%) off on average for the rest.", "smiles": "O + [SiH3][Si]([SiH3])([SiH3])Cl >> Cl + O[Si]([SiH3])([SiH3])[SiH3]", "free_energy_at_25_C_kJ_per_mol": {"ωB97M-V": 22.1, "PBE0-D3(BJ)": 27.0, "r²SCAN-D4": 20.6, "LC-ωPBE-D3(BJ)": 23.1, "CCSD(T)": 24.1, "ωB97M-V in C-PCM": 15.8}, "energy_without_thermal_terms_by_ωB97M-V_kJ_per_mol": 36.6}, "starts_in_the_search": 10253, "doubts": ["Some of these results are doubtful; see the notes after them."], "series": ["Si–Cl, with H or SiH₃ on the centre, in which what changes is the number of SiH₃ groups on the centre", "Si(SiH₃)₃–Cl with each etchant"], "structures_ang": {"the separate cluster": ["Si 0.657 1.879 1.065", "Si -0.379 0.236 -0.254", "Si 1.070 -0.647 -1.876", "Si -1.388 -1.443 1.040", "Cl -1.948 1.209 -1.313", "H -0.328 2.460 2.014", "H 1.196 2.957 0.197", "H 1.770 1.257 1.828", "H 1.616 0.451 -2.715", "H 2.188 -1.349 -1.195", "H 0.336 -1.608 -2.739", "H -2.103 -2.399 0.157", "H -0.334 -2.166 1.799", "H -2.352 -0.836 1.992"], "the reactants' complex": ["Si 1.854 -1.721 0.531", "Si 1.317 0.541 0.203", "Si 1.008 1.092 -2.063", "Si -0.209 1.539 1.681", "Cl 3.144 1.544 0.727", "O -1.327 -1.656 1.781", "O -2.813 1.048 -1.524", "O -1.804 -1.176 -0.706", "H 3.201 -1.934 -0.067", "H 0.895 -2.634 -0.136", "H 1.931 -2.031 1.981", "H 2.344 1.100 -2.716", "H 0.143 0.103 -2.750", "H 0.408 2.445 -2.187", "H -1.623 1.288 1.319", "H 0.054 1.075 3.067", "H 0.044 3.004 1.619", "H -1.132 -2.602 1.840", "H -2.494 1.728 -0.915", "H -1.491 -1.483 0.781", "H -1.066 -1.442 -1.270", "H -2.384 0.172 -1.194"], "held point 1": ["Si 0.714 2.060 -0.537", "Si 1.371 -0.180 -0.775", "Si -0.259 -1.704 -1.501", "Si 2.639 -0.979 1.040", "Cl 2.719 -0.097 -2.443", "O -2.647 0.214 1.196", "O -0.328 -0.415 2.123", "O -2.876 1.082 -1.217", "H 0.098 2.536 -1.803", "H -0.235 2.256 0.583", "H 1.941 2.861 -0.280", "H -0.851 -1.230 -2.779", "H -1.330 -1.907 -0.499", "H 0.423 -3.003 -1.751", "H 2.036 -2.205 1.620", "H 2.780 0.056 2.094", "H 3.999 -1.324 0.542", "H -3.163 0.728 1.833", "H -1.260 -0.166 1.767", "H -0.353 -1.375 2.236", "H -2.627 2.016 -1.210", "H -2.791 0.774 -0.239"], "the products' complex": ["Si -0.475 1.619 2.541", "Si 0.330 0.434 0.674", "Si 2.678 0.442 0.685", "Si -0.404 1.499 -1.295", "Cl -3.118 -1.483 0.670", "O -0.122 -1.181 0.714", "O -2.150 -1.856 -2.346", "O 0.522 -2.525 -1.632", "H -1.955 1.757 2.511", "H -0.093 0.936 3.807", "H 0.123 2.982 2.541", "H 3.214 -0.192 1.919", "H 3.168 1.844 0.620", "H 3.208 -0.300 -0.491", "H -1.887 1.556 -1.380", "H 0.117 2.894 -1.302", "H 0.112 0.803 -2.503", "H -1.111 -1.340 0.738", "H -1.210 -2.097 -2.198", "H -2.503 -1.731 -1.437", "H 0.380 -2.093 -0.758", "H 1.177 -1.967 -2.077"]}, "notes_on_the_results": {"doubts": ["The highest point of the climb is held point 1, and no saddle, so the barrier is only a rough one."]}, "run_times": ["search by a learned potential (OrbMol-v2) plus a model of solvation, 4 runs (8 to 22 atoms): 21 to 834 s each on 16 vCPUs (AMD EPYC).", "convergence of saddles, with the descents to their ends, by B3LYP-D4 in C-PCM water, in PySCF (22 atoms): 419 s on 8 vCPUs (AMD EPYC).", "relaxation of the lowest candidates by B3LYP-D4 in C-PCM water, in PySCF, 2 runs (22 atoms): 309 to 477 s each on 8 vCPUs (AMD EPYC, Intel Xeon).", "vibrations by B3LYP-D4 in C-PCM water, in PySCF, 5 runs (14 to 22 atoms): 125 to 584 s each on 16 vCPUs (AMD EPYC, Intel Xeon).", "relaxation of the lowest candidates by B3LYP-D4 in C-PCM water, in PySCF, 5 runs (2 to 15 atoms): 16 to 51 s each on 4 vCPUs (AMD EPYC).", "vibrations by B3LYP-D4 in C-PCM water, in PySCF, 3 runs (2 to 8 atoms): 7 to 53 s each on 4 vCPUs (AMD EPYC).", "search by a learned potential (OrbMol-v2) plus a model of solvation, 2 runs (2 to 3 atoms): 9 to 10 s each on 4 vCPUs (AMD EPYC).", "def2-TZVPD single points in PySCF, in four functionals in SMD water, and in ωB97M-V also in C-PCM and a vacuum, 8 runs (2 to 22 atoms): 9 to 616 s each on 4 vCPUs (AMD EPYC, Intel Xeon)."]}